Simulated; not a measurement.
{"formula": "Zr3NiPt2ZnIn2", "space_group": "Amm2", "property": "Bader charges", "method": {"name": "r²SCAN, with Bader's analysis of the density", "program": "our DFT code", "known_error": "In our tests on over 100 crystals, our DFT code's and VASP's mean charges of an element differed by 0.01 e in the median, and by about 0.3 e at most, in perchlorates, where our DFT code's match a calculation with all the electrons."}, "notes": ["A Bader charge is not an oxidation state: in a salt it's usually smaller, and in an alloy it also counts how the atoms share the space.", "Our own script averages the atoms' charges, and gives any maximum of the density on a bond between two like atoms of a non-metal or metalloid to those atoms.", "Electrons between the atoms, as in an electride, count as an atom's unless the density has a maximum there.", "The values leave out spin–orbit coupling."], "structure": {"cell": {"a": 3.461, "b": 12.76, "c": 7.395}, "sites": [["Zr", "2a", 0, 0, 0], ["Zr", "4d", 0, 0.1909, 0.3789], ["Ni", "2a", 0, 0, 0.5592], ["Pt", "4e", 0.5, 0.1661, 0.0879], ["Zn", "2b", 0.5, 0, 0.3214], ["In", "4e", 0.5, 0.125, 0.7126]], "relaxed_in": "r²SCAN", "starting_structure": "a calculated one from the Open Quantum Materials Database"}, "values": {"mean_charges_e": {"Zr": 1.68, "Ni": -0.89, "Pt": -1.95, "Zn": -0.14, "In": -0.06}, "mean_basin_volumes_Å3": {"Zr": 14.1, "Ni": 15.8, "Pt": 25.1, "Zn": 14.9, "In": 19.9}}, "ground_state": {"method": "r²SCAN", "program": "our DFT code", "energy_above_hull_meV_per_atom": 0, "magnetic_order": "none"}, "run_times": {"this_property": ["Our DFT code, r²SCAN single point with Bader charges (9 atoms, 528 k-points): 62 s on 4 vCPUs (AMD EPYC)."]}}